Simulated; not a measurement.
{"formula": "Pd3AgAu12", "space_group": "P4/mmm", "property": "orbital make-up of the electronic states", "method": {"name": "r²SCAN, with Löwdin's projections of the states", "program": "our DFT code", "known_error": "In our tests on 61 crystals, our DFT code and VASP agreed within 0.05 eV on a centre and 1 point on a share nine times in ten, but another choice of orbitals often changes a share by 10 to 60% of itself, and typically moves a centre by 0.1 eV, or by 0.3 for an early metal's d and 0.7 for a metal's p."}, "notes": ["Our DFT code projects the states on free atoms' orbitals, made orthogonal by Löwdin's method, and our own script averages over energy, so counts and shares are approximate.", "A shell's centre is the mean energy of the middle 80% of its filled states, over all its element's atoms, and its marks are the means around their 10% and 90% points. Its count includes its share of the bonds, so a formally empty shell has one too.", "Energies are from the Fermi level, and states are counted down to −12 eV. A shell may have gaps between its marks, so its centre is a mean and needn't be a level. Weight in a distant band can pull a mark far out, and the centre too.", "Densities of states are of both spins, and are converged to about 5%, except beside narrow peaks and in dips. Those at the Fermi level are averaged over about 0.1 eV, so beside a steep edge they take in its tail.", "These states are calculated without spin–orbit coupling, which would split Au 5d."], "caution": "Some of these results are doubtful; see the notes after them.", "structure": {"cell": {"a": 4.088, "c": 16.253}, "sites": [["Pd", "1a", 0, 0, 0], ["Pd", "2g", 0, 0, 0.2483], ["Ag", "1b", 0, 0, 0.5], ["Au", "1c", 0.5, 0.5, 0], ["Au", "1d", 0.5, 0.5, 0.5], ["Au", "2h", 0.5, 0.5, 0.2481], ["Au", "4i", 0, 0.5, 0.124], ["Au", "4i", 0, 0.5, 0.3723]], "relaxed_in": "r²SCAN", "starting_structure": "a calculated one from the Alexandria database"}, "values": {"filled_shells": {"Pd 4d": {"electrons_per_atom": 9.5, "centre_eV": -2.03, "lower_mark_eV": -4.9, "upper_mark_eV": -0.9}, "Ag 4d": {"electrons_per_atom": 9.9, "centre_eV": -4.52, "lower_mark_eV": -6.3, "upper_mark_eV": -2.7}, "Au 5d": {"electrons_per_atom": 9.8, "centre_eV": -4.13, "lower_mark_eV": -6.1, "upper_mark_eV": -1.9}}, "states_at_the_fermi_level_per_eV_per_atom": 0.35, "mean_states_per_eV_per_atom_in_ranges_from_the_fermi_level": {"−1.5 to 0 eV": 0.93, "−0.3 to 0 eV": 0.35, "0 to 0.3 eV": 0.29, "0 to 1.5 eV": 0.26}, "shares_at_the_fermi_level_percent": {"Au 5d": 31, "Pd 4d": 13, "Ag 4d": 1, "the rest": 56}, "states_at_the_fermi_level_per_eV_per_atom_of_its_element": {"Pd 4d": 0.25, "Ag 4d": 0.034, "Au 5d": 0.14}}, "ground_state": {"method": "r²SCAN", "program": "our DFT code", "energy_above_hull_meV_per_atom": 3, "magnetic_order": "none"}, "notes_on_the_results": {"notes": ["Within 1.5 eV of the Fermi level the density of states, per eV and atom and averaged over about 0.1 eV, is highest (2.12) at the lower end of that range. Within 1.5 eV of the Fermi level it is lowest (0.21) at +0.45 eV.", "The rest of the states lies in shells that aren't named, such as most elements' outer s, or in no orbital, as between the atoms. At the Fermi level it is so large that the named shells are a poor description. Most metals' empty p shells aren't projected on, so their neighbours' counts and shares take in part of that weight."]}, "run_times": {"this_property": ["Our DFT code, r²SCAN single point with density of states (16 atoms, 243 k-points, 1,024-point k-mesh for the density of states): 1.7 min on 16 vCPUs (Intel Xeon)."]}}